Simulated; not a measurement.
{"material": "amorphous Sc₀.₉Ba₀.₁O₁.₄₅ on 4H-SiC", "family": "amorphous insulators on GaN and silicon carbide", "design": {"channel": "4H-SiC", "host": "Sc", "guest": "Ba", "share": 0.1, "nitrogen": 0}, "what": "one periodic stack of amorphous Sc₀.₉Ba₀.₁O₁.₄₅ and 4H-SiC(0001), with two interfaces", "formula": "Ba4Sc36C120H24O70Si120", "method": "Quenched from the melt with the learned potential PET-MAD, and partly relaxed in r²SCAN with the channel's inner planes held. The barriers use this stack's line-up, HSE06 edges for the channel, and dielectric-dependent PBE0 edges for the vibrating glass. The channel is two mirrored halves, whose backs are capped with hydrogen and face each other across a gap.", "check_against_measurements": {"summary": "Barriers for holes were compared with 18 photoemission values from three groups, mostly of simple oxides on GaN. A change of insulator within one group's values was 0.63 eV off, against 1.03 eV for predicting no change, but among the metal oxides alone it was hardly better than predicting no change. Barriers for electrons failed the same check (1.6 eV off, no better than no change), and oxynitrides, the interface's own dipole and the other properties are unchecked.", "properties": {"barrier for holes": {"bar": "missed, with an error in a change of 0.63 eV, where 0.5 was allowed and predicting no change gives 1.03", "least_change_taken_as_resolved": "0.65 eV"}}, "failed": {"barrier for electrons": "an error in a change of 1.63 eV, against a bar of 0.50 and 1.60 for predicting no change"}}, "known_limit": "Against 12 measured cases on GaN and SiC, ten of this method's conduction edges were within about 0.8 eV, as often high as low. MgO's was about 3 eV too low, and that of an oxide of Al and Ti 1.5 eV too high. So a change in the barrier for electrons between insulators was no better than predicting none.", "caveats": ["By our own rule, a cell is partly crystallised if its cations' strongest Bragg peak is over half a perfect crystal's. Glassy ones have 0.15 to 0.4 of it, and some lie between.", "The hybrid's gaps of these glasses can miss those of real films by about 2 eV either way. Silica's is 9.9 eV against a measured 8.9 (Afanas'ev and Stesmans, 2000), and MgO's barriers on GaN are 2.3 eV for holes and 0.1 for electrons, against a measured 1.2 and 2.8 (Supardan and colleagues, 2019)."], "quench_ps": 13.8, "partly_crystallised": false, "strongest_bragg_peak_of_the_cations": 0.235, "barriers_ev": {"electrons": 1.472, "holes": 1.27}, "r2scan_gap_at_one_k_point_ev": 1.748, "largest_force_left_ev_angstrom": 0.257, "structure_from_learned_potential": {"lattice_angstrom": [[9.228, 5.328, 0.0], [-9.228, 5.328, 0.0], [0.0, 0.0, 46.649]], "sites_fractional": [["Si", 0.0016, 0.5068, 0.589], ["Si", 0.1674, 0.8385, 0.5896], ["Si", 0.0019, 0.0057, 0.5875], ["Si", 0.1684, 0.3401, 0.5868], ["Si", 0.3337, 0.6709, 0.5871], ["Si", 0.335, 0.1717, 0.5883], ["Si", 0.5068, 0.502, 0.5869], ["Si", 0.667, 0.8356, 0.5862], ["Si", 0.5005, 0.9985, 0.5877], ["Si", 0.6661, 0.3296, 0.5863], ["Si", 0.8334, 0.6685, 0.5884], ["Si", 0.8331, 0.1698, 0.5876], ["C", 0.1668, 0.6715, 0.5746], ["C", 0.3339, 0.003, 0.5753], ["C", 0.168, 0.1715, 0.5742], ["C", 0.3375, 0.5038, 0.5744], ["C", 0.5002, 0.8339, 0.5733], ["C", 0.5011, 0.3337, 0.5735], ["C", 0.6698, 0.6697, 0.5738], ["C", 0.8349, 0.0036, 0.5741], ["C", 0.6666, 0.1647, 0.5733], ["C", 0.8335, 0.5019, 0.5748], ["C", 0.0003, 0.8364, 0.5751], ["C", 0.0004, 0.3384, 0.5747], ["Si", 0.1664, 0.6678, 0.5339], ["Si", 0.3332, 0.0003, 0.5341], ["Si", 0.1669, 0.1674, 0.5336], ["Si", 0.3341, 0.5007, 0.5336], ["Si", 0.4998, 0.8334, 0.5332], ["Si", 0.4998, 0.3329, 0.5333], ["Si", 0.6674, 0.667, 0.5333], ["Si", 0.8337, 0.0008, 0.5335], ["Si", 0.6665, 0.1659, 0.5333], ["Si", 0.8337, 0.5007, 0.5339], ["Si", 0.0, 0.8337, 0.534], ["Si", 0.9998, 0.3344, 0.5338], ["C", 0.1667, 0.5, 0.5201], ["C", 0.3333, 0.8333, 0.5201], ["C", 0.1667, 1.0, 0.5201], ["C", 0.3333, 0.3333, 0.5201], ["C", 0.5, 0.6667, 0.5201], ["C", 0.5, 0.1667, 0.5201], ["C", 0.6667, 0.5, 0.5201], ["C", 0.8333, 0.8333, 0.5201], ["C", 0.6667, 1.0, 0.5201], ["C", 0.8333, 0.3333, 0.5201], ["C", 0.0, 0.6667, 0.5201], ["C", 0.0, 0.1667, 0.5201], ["Si", 0.1667, 0.5, 0.4795], ["Si", 0.3333, 0.8333, 0.4795], ["Si", 0.1667, 1.0, 0.4795], ["Si", 0.3333, 0.3333, 0.4795], ["Si", 0.5, 0.6667, 0.4795], ["Si", 0.5, 0.1667, 0.4795], ["Si", 0.6667, 0.5, 0.4795], ["Si", 0.8333, 0.8333, 0.4795], ["Si", 0.6667, 1.0, 0.4795], ["Si", 0.8333, 0.3333, 0.4795], ["Si", 0.0, 0.6667, 0.4795], ["Si", 0.0, 0.1667, 0.4795], ["C", 0.1667, 0.6667, 0.466], ["C", 0.3333, 0.0, 0.466], ["C", 0.1667, 0.1667, 0.466], ["C", 0.3333, 0.5, 0.466], ["C", 0.5, 0.8333, 0.466], ["C", 0.5, 0.3333, 0.466], ["C", 0.6667, 0.6667, 0.466], ["C", 0.8333, 0.0, 0.466], ["C", 0.6667, 0.1667, 0.466], ["C", 0.8333, 0.5, 0.466], ["C", 0.0, 0.8333, 0.466], ["C", 0.0, 0.3333, 0.466], ["Si", 0.1667, 0.6667, 0.4255], ["Si", 0.3333, 0.0, 0.4255], ["Si", 0.1667, 0.1667, 0.4255], ["Si", 0.3333, 0.5, 0.4255], ["Si", 0.5, 0.8333, 0.4255], ["Si", 0.5, 0.3333, 0.4255], ["Si", 0.6667, 0.6667, 0.4255], ["Si", 0.8333, 0.0, 0.4255], ["Si", 0.6667, 0.1667, 0.4255], ["Si", 0.8333, 0.5, 0.4255], ["Si", 0.0, 0.8333, 0.4255], ["Si", 0.0, 0.3333, 0.4255], ["C", 1.0, 0.5, 0.4122], ["C", 0.1667, 0.8333, 0.4122], ["C", 0.0, 0.0, 0.4122], ["C", 0.1667, 0.3333, 0.4122], ["C", 0.3333, 0.6667, 0.4122], ["C", 0.3333, 0.1667, 0.4122], ["C", 0.5, 0.5, 0.4122], ["C", 0.6667, 0.8333, 0.4122], ["C", 0.5, 1.0, 0.4122], ["C", 0.6667, 0.3333, 0.4122], ["C", 0.8333, 0.6667, 0.4122], ["C", 0.8333, 0.1667, 0.4122], ["Si", 1.0, 0.5, 0.3716], ["Si", 0.1667, 0.8333, 0.3716], ["Si", 0.0, 0.0, 0.3716], ["Si", 0.1667, 0.3333, 0.3716], ["Si", 0.3333, 0.6667, 0.3716], ["Si", 0.3333, 0.1667, 0.3716], ["Si", 0.5, 0.5, 0.3716], ["Si", 0.6667, 0.8333, 0.3716], ["Si", 0.5, 1.0, 0.3716], ["Si", 0.6667, 0.3333, 0.3716], ["Si", 0.8333, 0.6667, 0.3716], ["Si", 0.8333, 0.1667, 0.3716], ["C", 0.1667, 0.6667, 0.358], ["C", 0.3333, 0.0, 0.358], ["C", 0.1667, 0.1667, 0.358], ["C", 0.3333, 0.5, 0.358], ["C", 0.5, 0.8333, 0.358], ["C", 0.5, 0.3333, 0.358], ["C", 0.6667, 0.6667, 0.358], ["C", 0.8333, 0.0, 0.358], ["C", 0.6667, 0.1667, 0.358], ["C", 0.8333, 0.5, 0.358], ["C", 0.0, 0.8333, 0.358], ["C", 0.0, 0.3333, 0.358], ["H", 0.1667, 0.6667, 0.3351], ["H", 0.3333, 0.0, 0.3351], ["H", 0.1667, 0.1667, 0.3351], ["H", 0.3333, 0.5, 0.3351], ["H", 0.5, 0.8333, 0.3351], ["H", 0.5, 0.3333, 0.3351], ["H", 0.6667, 0.6667, 0.3351], ["H", 0.8333, 0.0, 0.3351], ["H", 0.6667, 0.1667, 0.3351], ["H", 0.8333, 0.5, 0.3351], ["H", 0.0, 0.8333, 0.3351], ["H", 0.0, 0.3333, 0.3351], ["Si", 0.0067, 0.5036, 0.9975], ["Si", 0.1686, 0.8297, 0.9993], ["Si", 0.0016, 1.0, 0.0003], ["Si", 0.169, 0.3345, 0.0107], ["Si", 0.334, 0.6679, 0.9982], ["Si", 0.3382, 0.1635, 0.9973], ["Si", 0.4987, 0.4971, 0.0001], ["Si", 0.6704, 0.8324, 0.9994], ["Si", 0.5036, 0.0026, 0.9983], ["Si", 0.6695, 0.3342, 0.0], ["Si", 0.8357, 0.6689, 0.9989], ["Si", 0.8364, 0.1657, 0.9999], ["C", 0.169, 0.6657, 0.0135], ["C", 0.3353, 0.9989, 0.0125], ["C", 0.1715, 0.1666, 0.0128], ["C", 0.3363, 0.503, 0.0139], ["C", 0.5025, 0.8341, 0.0119], ["C", 0.5, 0.3309, 0.013], ["C", 0.667, 0.6645, 0.0131], ["C", 0.8358, 0.9998, 0.0139], ["C", 0.6699, 0.1678, 0.0131], ["C", 0.8379, 0.5021, 0.012], ["C", 0.0021, 0.8334, 0.0129], ["C", 0.0008, 0.3345, 0.0135], ["Si", 0.167, 0.667, 0.0536], ["Si", 0.3343, 0.9999, 0.0533], ["Si", 0.1678, 0.1654, 0.0547], ["Si", 0.3349, 0.502, 0.055], ["Si", 0.5002, 0.834, 0.0531], ["Si", 0.5002, 0.3324, 0.0537], ["Si", 0.6672, 0.6664, 0.0537], ["Si", 0.833, 0.9993, 0.0541], ["Si", 0.6666, 0.1663, 0.0537], ["Si", 0.8345, 0.5011, 0.0533], ["Si", 0.9997, 0.8325, 0.0537], ["Si", 0.9988, 0.3339, 0.0548], ["C", 0.1667, 0.5, 0.0674], ["C", 0.3333, 0.8333, 0.0674], ["C", 0.1667, 1.0, 0.0674], ["C", 0.3333, 0.3333, 0.0674], ["C", 0.5, 0.6667, 0.0674], ["C", 0.5, 0.1667, 0.0674], ["C", 0.6667, 0.5, 0.0674], ["C", 0.8333, 0.8333, 0.0674], ["C", 0.6667, 1.0, 0.0674], ["C", 0.8333, 0.3333, 0.0674], ["C", 0.0, 0.6667, 0.0674], ["C", 0.0, 0.1667, 0.0674], ["Si", 0.1667, 0.5, 0.1079], ["Si", 0.3333, 0.8333, 0.1079], ["Si", 0.1667, 1.0, 0.1079], ["Si", 0.3333, 0.3333, 0.1079], ["Si", 0.5, 0.6667, 0.1079], ["Si", 0.5, 0.1667, 0.1079], ["Si", 0.6667, 0.5, 0.1079], ["Si", 0.8333, 0.8333, 0.1079], ["Si", 0.6667, 1.0, 0.1079], ["Si", 0.8333, 0.3333, 0.1079], ["Si", 0.0, 0.6667, 0.1079], ["Si", 0.0, 0.1667, 0.1079], ["C", 0.1667, 0.6667, 0.1215], ["C", 0.3333, 0.0, 0.1215], ["C", 0.1667, 0.1667, 0.1215], ["C", 0.3333, 0.5, 0.1215], ["C", 0.5, 0.8333, 0.1215], ["C", 0.5, 0.3333, 0.1215], ["C", 0.6667, 0.6667, 0.1215], ["C", 0.8333, 0.0, 0.1215], ["C", 0.6667, 0.1667, 0.1215], ["C", 0.8333, 0.5, 0.1215], ["C", 0.0, 0.8333, 0.1215], ["C", 0.0, 0.3333, 0.1215], ["Si", 0.1667, 0.6667, 0.1619], ["Si", 0.3333, 0.0, 0.1619], ["Si", 0.1667, 0.1667, 0.1619], ["Si", 0.3333, 0.5, 0.1619], ["Si", 0.5, 0.8333, 0.1619], ["Si", 0.5, 0.3333, 0.1619], ["Si", 0.6667, 0.6667, 0.1619], ["Si", 0.8333, 0.0, 0.1619], ["Si", 0.6667, 0.1667, 0.1619], ["Si", 0.8333, 0.5, 0.1619], ["Si", 0.0, 0.8333, 0.1619], ["Si", 0.0, 0.3333, 0.1619], ["C", 1.0, 0.5, 0.1753], ["C", 0.1667, 0.8333, 0.1753], ["C", 0.0, 0.0, 0.1753], ["C", 0.1667, 0.3333, 0.1753], ["C", 0.3333, 0.6667, 0.1753], ["C", 0.3333, 0.1667, 0.1753], ["C", 0.5, 0.5, 0.1753], ["C", 0.6667, 0.8333, 0.1753], ["C", 0.5, 1.0, 0.1753], ["C", 0.6667, 0.3333, 0.1753], ["C", 0.8333, 0.6667, 0.1753], ["C", 0.8333, 0.1667, 0.1753], ["Si", 1.0, 0.5, 0.2159], ["Si", 0.1667, 0.8333, 0.2159], ["Si", 0.0, 0.0, 0.2159], ["Si", 0.1667, 0.3333, 0.2159], ["Si", 0.3333, 0.6667, 0.2159], ["Si", 0.3333, 0.1667, 0.2159], ["Si", 0.5, 0.5, 0.2159], ["Si", 0.6667, 0.8333, 0.2159], ["Si", 0.5, 1.0, 0.2159], ["Si", 0.6667, 0.3333, 0.2159], ["Si", 0.8333, 0.6667, 0.2159], ["Si", 0.8333, 0.1667, 0.2159], ["C", 0.1667, 0.6667, 0.2294], ["C", 0.3333, 0.0, 0.2294], ["C", 0.1667, 0.1667, 0.2294], ["C", 0.3333, 0.5, 0.2294], ["C", 0.5, 0.8333, 0.2294], ["C", 0.5, 0.3333, 0.2294], ["C", 0.6667, 0.6667, 0.2294], ["C", 0.8333, 0.0, 0.2294], ["C", 0.6667, 0.1667, 0.2294], ["C", 0.8333, 0.5, 0.2294], ["C", 0.0, 0.8333, 0.2294], ["C", 0.0, 0.3333, 0.2294], ["H", 0.1667, 0.6667, 0.2524], ["H", 0.3333, 0.0, 0.2524], ["H", 0.1667, 0.1667, 0.2524], ["H", 0.3333, 0.5, 0.2524], ["H", 0.5, 0.8333, 0.2524], ["H", 0.5, 0.3333, 0.2524], ["H", 0.6667, 0.6667, 0.2524], ["H", 0.8333, 0.0, 0.2524], ["H", 0.6667, 0.1667, 0.2524], ["H", 0.8333, 0.5, 0.2524], ["H", 0.0, 0.8333, 0.2524], ["H", 0.0, 0.3333, 0.2524], ["O", 0.6611, 0.4989, 0.7925], ["Sc", 0.3277, 0.5897, 0.7483], ["Sc", 0.5532, 0.1893, 0.9309], ["Sc", 0.2235, 0.9612, 0.9329], ["Sc", 0.5031, 0.7843, 0.6498], ["Ba", 0.4083, 0.9449, 0.7244], ["O", 0.6893, 0.8411, 0.9646], ["Sc", 0.7083, 0.9335, 0.7039], ["O", 0.1657, 0.8165, 0.9646], ["O", 0.112, 0.4186, 0.7403], ["O", 0.4856, 0.6255, 0.7759], ["Sc", 0.6672, 0.4479, 0.6509], ["Sc", 0.5122, 0.4387, 0.7637], ["O", 0.7356, 0.249, 0.7942], ["O", 0.0401, 0.9032, 0.9124], ["O", 0.833, 0.173, 0.623], ["O", 0.1672, 0.4806, 0.9077], ["O", 0.5043, 0.2645, 0.7347], ["O", 0.1271, 0.6464, 0.6809], ["O", 0.8472, 0.1681, 0.9653], ["Sc", 0.6534, 0.1365, 0.6493], ["O", 0.4863, 0.489, 0.9653], ["O", 0.2332, 0.704, 0.7461], ["O", 0.9971, 0.8529, 0.6721], ["O", 0.0412, 0.3514, 0.6757], ["O", 0.4954, 0.3967, 0.6776], ["O", 0.5059, 0.9862, 0.6224], ["O", 0.3361, 0.2852, 0.7861], ["O", 0.4113, 0.4722, 0.8695], ["O", 0.3283, 0.1826, 0.6234], ["Sc", 0.5173, 0.5829, 0.7003], ["O", 0.8298, 0.6663, 0.6244], ["O", 0.3642, 0.5609, 0.6677], ["Ba", 0.9326, 0.7199, 0.7938], ["O", 0.8268, 0.6741, 0.9629], ["O", 0.0114, 0.526, 0.6243], ["Ba", 0.4957, 0.674, 0.8329], ["O", 0.9745, 0.6962, 0.7379], ["O", 0.5234, 0.4943, 0.6218], ["O", 0.3282, 0.6539, 0.9639], ["O", 0.5194, 0.0205, 0.9631], ["O", 0.2633, 0.8178, 0.9095], ["O", 0.7628, 0.8803, 0.799], ["Sc", 0.3492, 0.3729, 0.6469], ["O", 0.2237, 0.9762, 0.8531], ["Sc", 0.9667, 0.3652, 0.8227], ["Sc", 0.2775, 0.1417, 0.8224], ["O", 0.8796, 0.491, 0.8277], ["O", 0.8702, 0.1875, 0.8472], ["Sc", 0.1697, 0.5308, 0.6529], ["O", 0.1586, 0.8462, 0.625], ["O", 0.168, 0.4808, 0.8365], ["O", 0.6674, 0.8334, 0.6214], ["O", 0.1498, 0.1524, 0.7288], ["O", 0.6654, 0.2808, 0.6759], ["O", 0.2057, 0.2197, 0.8965], ["Sc", 0.3722, 0.9448, 0.8765], ["O", 0.9805, 0.2212, 0.7881], ["O", 0.8024, 0.9655, 0.9133], ["Sc", 0.6492, 0.4994, 0.9449], ["O", 0.334, 0.1508, 0.9623], ["Sc", 0.1843, 0.6344, 0.9342], ["Sc", 0.9277, 0.0518, 0.8208], ["O", 0.6647, 0.7512, 0.6758], ["Sc", 0.0507, 0.5711, 0.7244], ["Sc", 0.0003, 0.1895, 0.6494], ["Sc", 0.1373, 0.1841, 0.7705], ["Sc", 0.0008, 0.6809, 0.6537], ["Sc", 0.081, 0.0244, 0.8751], ["O", 0.566, 0.9539, 0.6762], ["O", 0.4821, 0.255, 0.843], ["Sc", 0.3469, 0.2222, 0.7069], ["O", 0.0221, 0.5012, 0.9632], ["O", 0.0029, 0.0162, 0.6232], ["Sc", 0.1933, 0.0215, 0.654], ["O", 0.8128, 0.8668, 0.7319], ["O", 0.8602, 0.0304, 0.6731], ["Sc", 0.6927, 0.3905, 0.7129], ["O", 0.6612, 0.562, 0.7269], ["O", 0.5913, 0.3821, 0.9108], ["O", 0.8792, 0.9463, 0.8584], ["O", 0.6893, 0.0267, 0.7427], ["Sc", 0.8778, 0.8666, 0.938], ["O", 0.663, 0.3404, 0.9647], ["O", 0.1465, 0.1882, 0.8426], ["Sc", 0.6746, 0.3601, 0.8183], ["Sc", 0.6663, 0.8296, 0.7622], ["Sc", 0.7415, 0.0311, 0.8752], ["Sc", 0.1383, 0.3133, 0.7094], ["Sc", 0.8332, 0.8539, 0.6491], ["O", 0.1915, 0.2096, 0.671], ["Sc", 0.6926, 0.0115, 0.9419], ["O", 0.6572, 0.1118, 0.9091], ["O", 0.3537, 0.43, 0.7246], ["O", 0.8217, 0.5669, 0.6802], ["Sc", 0.4261, 0.3029, 0.8815], ["O", 0.1702, 0.3534, 0.6225], ["O", 0.331, 0.6758, 0.6221], ["Ba", 0.1437, 0.2923, 0.9427], ["O", 0.0134, 0.0094, 0.9655], ["O", 0.534, 0.913, 0.8617], ["O", 0.3187, 0.0501, 0.6859], ["O", 0.5052, 0.7437, 0.7236], ["Sc", 0.8633, 0.7354, 0.7116], ["O", 0.0866, 0.0191, 0.7964], ["O", 0.3858, 0.101, 0.9042], ["Sc", 0.8231, 0.2239, 0.7611], ["O", 0.6625, 0.3112, 0.621], ["O", 0.8473, 0.3813, 0.7332], ["Sc", 0.1993, 0.3911, 0.8707]]}, "structure_after_r2scan": {"lattice_angstrom": [[9.228, 5.328, 0.0], [-9.228, 5.328, 0.0], [0.0, 0.0, 46.649]], "sites_fractional": [["Si", 0.9988, 0.5042, 0.5887], ["Si", 0.1642, 0.8354, 0.5895], ["Si", 0.9989, 0.0026, 0.5875], ["Si", 0.1654, 0.3374, 0.5868], ["Si", 0.3306, 0.6684, 0.587], ["Si", 0.3321, 0.1691, 0.5883], ["Si", 0.5038, 0.4995, 0.5871], ["Si", 0.6638, 0.8329, 0.5862], ["Si", 0.4974, 0.9965, 0.5876], ["Si", 0.6637, 0.3274, 0.5864], ["Si", 0.8302, 0.6657, 0.5883], ["Si", 0.83, 0.1671, 0.5874], ["C", 0.1643, 0.6692, 0.5745], ["C", 0.3311, 0.0008, 0.5753], ["C", 0.1653, 0.169, 0.5743], ["C", 0.3348, 0.5016, 0.5745], ["C", 0.4977, 0.8319, 0.5733], ["C", 0.4989, 0.3317, 0.5736], ["C", 0.6668, 0.6674, 0.5738], ["C", 0.8321, 0.001, 0.5741], ["C", 0.6641, 0.163, 0.5733], ["C", 0.831, 0.4996, 0.5748], ["C", 0.9977, 0.8339, 0.5751], ["C", 0.9978, 0.336, 0.5747], ["Si", 0.166, 0.6674, 0.5339], ["Si", 0.3327, 1.0, 0.5342], ["Si", 0.1664, 0.1669, 0.5337], ["Si", 0.3338, 0.5002, 0.5337], ["Si", 0.4994, 0.833, 0.5333], ["Si", 0.4995, 0.3325, 0.5334], ["Si", 0.6668, 0.6665, 0.5335], ["Si", 0.8332, 0.0002, 0.5336], ["Si", 0.6661, 0.1656, 0.5333], ["Si", 0.8332, 0.5002, 0.5339], ["Si", 0.9995, 0.8332, 0.5341], ["Si", 0.9994, 0.334, 0.5338], ["C", 0.1667, 0.5, 0.5201], ["C", 0.3333, 0.8333, 0.5201], ["C", 0.1667, 1.0, 0.5201], ["C", 0.3333, 0.3333, 0.5201], ["C", 0.5, 0.6667, 0.5201], ["C", 0.5, 0.1667, 0.5201], ["C", 0.6667, 0.5, 0.5201], ["C", 0.8333, 0.8333, 0.5201], ["C", 0.6667, 1.0, 0.5201], ["C", 0.8333, 0.3333, 0.5201], ["C", 0.0, 0.6667, 0.5201], ["C", 0.0, 0.1667, 0.5201], ["Si", 0.1667, 0.5, 0.4795], ["Si", 0.3333, 0.8333, 0.4795], ["Si", 0.1667, 1.0, 0.4795], ["Si", 0.3333, 0.3333, 0.4795], ["Si", 0.5, 0.6667, 0.4795], ["Si", 0.5, 0.1667, 0.4795], ["Si", 0.6667, 0.5, 0.4795], ["Si", 0.8333, 0.8333, 0.4795], ["Si", 0.6667, 1.0, 0.4795], ["Si", 0.8333, 0.3333, 0.4795], ["Si", 0.0, 0.6667, 0.4795], ["Si", 0.0, 0.1667, 0.4795], ["C", 0.1667, 0.6667, 0.466], ["C", 0.3333, 0.0, 0.466], ["C", 0.1667, 0.1667, 0.466], ["C", 0.3333, 0.5, 0.466], ["C", 0.5, 0.8333, 0.466], ["C", 0.5, 0.3333, 0.466], ["C", 0.6667, 0.6667, 0.466], ["C", 0.8333, 0.0, 0.466], ["C", 0.6667, 0.1667, 0.466], ["C", 0.8333, 0.5, 0.466], ["C", 0.0, 0.8333, 0.466], ["C", 0.0, 0.3333, 0.466], ["Si", 0.1667, 0.6667, 0.4255], ["Si", 0.3333, 0.0, 0.4255], ["Si", 0.1667, 0.1667, 0.4255], ["Si", 0.3333, 0.5, 0.4255], ["Si", 0.5, 0.8333, 0.4255], ["Si", 0.5, 0.3333, 0.4255], ["Si", 0.6667, 0.6667, 0.4255], ["Si", 0.8333, 0.0, 0.4255], ["Si", 0.6667, 0.1667, 0.4255], ["Si", 0.8333, 0.5, 0.4255], ["Si", 0.0, 0.8333, 0.4255], ["Si", 0.0, 0.3333, 0.4255], ["C", 1.0, 0.5, 0.4122], ["C", 0.1667, 0.8333, 0.4122], ["C", 0.0, 0.0, 0.4122], ["C", 0.1667, 0.3333, 0.4122], ["C", 0.3333, 0.6667, 0.4122], ["C", 0.3333, 0.1667, 0.4122], ["C", 0.5, 0.5, 0.4122], ["C", 0.6667, 0.8333, 0.4122], ["C", 0.5, 1.0, 0.4122], ["C", 0.6667, 0.3333, 0.4122], ["C", 0.8333, 0.6667, 0.4122], ["C", 0.8333, 0.1667, 0.4122], ["Si", 1.0, 0.5, 0.3716], ["Si", 0.1667, 0.8333, 0.3716], ["Si", 0.0, 0.0, 0.3716], ["Si", 0.1667, 0.3333, 0.3716], ["Si", 0.3333, 0.6667, 0.3716], ["Si", 0.3333, 0.1667, 0.3716], ["Si", 0.5, 0.5, 0.3716], ["Si", 0.6667, 0.8333, 0.3716], ["Si", 0.5, 1.0, 0.3716], ["Si", 0.6667, 0.3333, 0.3716], ["Si", 0.8333, 0.6667, 0.3716], ["Si", 0.8333, 0.1667, 0.3716], ["C", 0.1667, 0.6667, 0.358], ["C", 0.3333, 0.0, 0.358], ["C", 0.1667, 0.1667, 0.358], ["C", 0.3333, 0.5, 0.358], ["C", 0.5, 0.8333, 0.358], ["C", 0.5, 0.3333, 0.358], ["C", 0.6667, 0.6667, 0.358], ["C", 0.8333, 0.0, 0.358], ["C", 0.6667, 0.1667, 0.358], ["C", 0.8333, 0.5, 0.358], ["C", 0.0, 0.8333, 0.358], ["C", 0.0, 0.3333, 0.358], ["H", 0.1667, 0.6667, 0.3351], ["H", 0.3333, 0.0, 0.3351], ["H", 0.1667, 0.1667, 0.3351], ["H", 0.3333, 0.5, 0.3351], ["H", 0.5, 0.8333, 0.3351], ["H", 0.5, 0.3333, 0.3351], ["H", 0.6667, 0.6667, 0.3351], ["H", 0.8333, 0.0, 0.3351], ["H", 0.6667, 0.1667, 0.3351], ["H", 0.8333, 0.5, 0.3351], ["H", 0.0, 0.8333, 0.3351], ["H", 0.0, 0.3333, 0.3351], ["Si", 0.0051, 0.503, 0.9979], ["Si", 0.1675, 0.8289, 0.9993], ["Si", 0.0008, 0.9989, 0.0002], ["Si", 0.1681, 0.3338, 0.0099], ["Si", 0.3327, 0.6667, 0.9983], ["Si", 0.3377, 0.1624, 0.9974], ["Si", 0.4988, 0.4964, 0.0001], ["Si", 0.6688, 0.8324, 0.9996], ["Si", 0.5027, 0.0015, 0.9986], ["Si", 0.6685, 0.3333, 0.9999], ["Si", 0.8338, 0.6679, 0.9988], ["Si", 0.8365, 0.1655, 0.0001], ["C", 0.1682, 0.6654, 0.0136], ["C", 0.3345, 0.998, 0.0126], ["C", 0.1707, 0.1661, 0.0129], ["C", 0.3356, 0.5016, 0.0138], ["C", 0.5013, 0.8332, 0.0121], ["C", 0.4996, 0.3302, 0.0131], ["C", 0.6661, 0.6647, 0.0131], ["C", 0.8352, 0.9992, 0.014], ["C", 0.6696, 0.1674, 0.0131], ["C", 0.8363, 0.5013, 0.012], ["C", 0.001, 0.8324, 0.0129], ["C", 0.0006, 0.3342, 0.0138], ["Si", 0.1669, 0.6669, 0.0535], ["Si", 0.3342, 0.9997, 0.0532], ["Si", 0.1676, 0.1654, 0.0546], ["Si", 0.3347, 0.5016, 0.0549], ["Si", 0.4997, 0.8337, 0.0531], ["Si", 0.5001, 0.3321, 0.0535], ["Si", 0.667, 0.6663, 0.0536], ["Si", 0.8328, 0.999, 0.0539], ["Si", 0.6666, 0.1663, 0.0535], ["Si", 0.8343, 0.5011, 0.0531], ["Si", 0.9993, 0.8322, 0.0535], ["Si", 0.9989, 0.3338, 0.0548], ["C", 0.1667, 0.5, 0.0674], ["C", 0.3333, 0.8333, 0.0674], ["C", 0.1667, 1.0, 0.0674], ["C", 0.3333, 0.3333, 0.0674], ["C", 0.5, 0.6667, 0.0674], ["C", 0.5, 0.1667, 0.0674], ["C", 0.6667, 0.5, 0.0674], ["C", 0.8333, 0.8333, 0.0674], ["C", 0.6667, 1.0, 0.0674], ["C", 0.8333, 0.3333, 0.0674], ["C", 0.0, 0.6667, 0.0674], ["C", 0.0, 0.1667, 0.0674], ["Si", 0.1667, 0.5, 0.1079], ["Si", 0.3333, 0.8333, 0.1079], ["Si", 0.1667, 1.0, 0.1079], ["Si", 0.3333, 0.3333, 0.1079], ["Si", 0.5, 0.6667, 0.1079], ["Si", 0.5, 0.1667, 0.1079], ["Si", 0.6667, 0.5, 0.1079], ["Si", 0.8333, 0.8333, 0.1079], ["Si", 0.6667, 1.0, 0.1079], ["Si", 0.8333, 0.3333, 0.1079], ["Si", 0.0, 0.6667, 0.1079], ["Si", 0.0, 0.1667, 0.1079], ["C", 0.1667, 0.6667, 0.1215], ["C", 0.3333, 0.0, 0.1215], ["C", 0.1667, 0.1667, 0.1215], ["C", 0.3333, 0.5, 0.1215], ["C", 0.5, 0.8333, 0.1215], ["C", 0.5, 0.3333, 0.1215], ["C", 0.6667, 0.6667, 0.1215], ["C", 0.8333, 0.0, 0.1215], ["C", 0.6667, 0.1667, 0.1215], ["C", 0.8333, 0.5, 0.1215], ["C", 0.0, 0.8333, 0.1215], ["C", 0.0, 0.3333, 0.1215], ["Si", 0.1667, 0.6667, 0.1619], ["Si", 0.3333, 0.0, 0.1619], ["Si", 0.1667, 0.1667, 0.1619], ["Si", 0.3333, 0.5, 0.1619], ["Si", 0.5, 0.8333, 0.1619], ["Si", 0.5, 0.3333, 0.1619], ["Si", 0.6667, 0.6667, 0.1619], ["Si", 0.8333, 0.0, 0.1619], ["Si", 0.6667, 0.1667, 0.1619], ["Si", 0.8333, 0.5, 0.1619], ["Si", 0.0, 0.8333, 0.1619], ["Si", 0.0, 0.3333, 0.1619], ["C", 1.0, 0.5, 0.1753], ["C", 0.1667, 0.8333, 0.1753], ["C", 0.0, 0.0, 0.1753], ["C", 0.1667, 0.3333, 0.1753], ["C", 0.3333, 0.6667, 0.1753], ["C", 0.3333, 0.1667, 0.1753], ["C", 0.5, 0.5, 0.1753], ["C", 0.6667, 0.8333, 0.1753], ["C", 0.5, 1.0, 0.1753], ["C", 0.6667, 0.3333, 0.1753], ["C", 0.8333, 0.6667, 0.1753], ["C", 0.8333, 0.1667, 0.1753], ["Si", 1.0, 0.5, 0.2159], ["Si", 0.1667, 0.8333, 0.2159], ["Si", 0.0, 0.0, 0.2159], ["Si", 0.1667, 0.3333, 0.2159], ["Si", 0.3333, 0.6667, 0.2159], ["Si", 0.3333, 0.1667, 0.2159], ["Si", 0.5, 0.5, 0.2159], ["Si", 0.6667, 0.8333, 0.2159], ["Si", 0.5, 1.0, 0.2159], ["Si", 0.6667, 0.3333, 0.2159], ["Si", 0.8333, 0.6667, 0.2159], ["Si", 0.8333, 0.1667, 0.2159], ["C", 0.1667, 0.6667, 0.2294], ["C", 0.3333, 0.0, 0.2294], ["C", 0.1667, 0.1667, 0.2294], ["C", 0.3333, 0.5, 0.2294], ["C", 0.5, 0.8333, 0.2294], ["C", 0.5, 0.3333, 0.2294], ["C", 0.6667, 0.6667, 0.2294], ["C", 0.8333, 0.0, 0.2294], ["C", 0.6667, 0.1667, 0.2294], ["C", 0.8333, 0.5, 0.2294], ["C", 0.0, 0.8333, 0.2294], ["C", 0.0, 0.3333, 0.2294], ["H", 0.1667, 0.6667, 0.2524], ["H", 0.3333, 0.0, 0.2524], ["H", 0.1667, 0.1667, 0.2524], ["H", 0.3333, 0.5, 0.2524], ["H", 0.5, 0.8333, 0.2524], ["H", 0.5, 0.3333, 0.2524], ["H", 0.6667, 0.6667, 0.2524], ["H", 0.8333, 0.0, 0.2524], ["H", 0.6667, 0.1667, 0.2524], ["H", 0.8333, 0.5, 0.2524], ["H", 0.0, 0.8333, 0.2524], ["H", 0.0, 0.3333, 0.2524], ["O", 0.6268, 0.4755, 0.7936], ["Sc", 0.3093, 0.577, 0.7472], ["Sc", 0.5399, 0.181, 0.9318], ["Sc", 0.2076, 0.9548, 0.9326], ["Sc", 0.4961, 0.7765, 0.6495], ["Ba", 0.3965, 0.9381, 0.7246], ["O", 0.6862, 0.8434, 0.9648], ["Sc", 0.6999, 0.9264, 0.7035], ["O", 0.1641, 0.8156, 0.9648], ["O", 0.0947, 0.4058, 0.7402], ["O", 0.4632, 0.6098, 0.7752], ["Sc", 0.6575, 0.4394, 0.651], ["Sc", 0.4846, 0.4201, 0.7635], ["O", 0.6254, 0.1803, 0.7877], ["O", 0.0237, 0.8944, 0.9121], ["O", 0.8276, 0.1675, 0.6228], ["O", 0.1629, 0.4749, 0.9093], ["O", 0.4831, 0.2537, 0.7344], ["O", 0.1149, 0.6358, 0.6809], ["O", 0.8501, 0.169, 0.9656], ["Sc", 0.6472, 0.1304, 0.6492], ["O", 0.4873, 0.4865, 0.9653], ["O", 0.2165, 0.6928, 0.7453], ["O", 0.9873, 0.8445, 0.672], ["O", 0.0313, 0.3448, 0.6749], ["O", 0.4852, 0.3875, 0.678], ["O", 0.501, 0.9832, 0.6223], ["O", 0.3011, 0.2727, 0.786], ["O", 0.4015, 0.4602, 0.8698], ["O", 0.3235, 0.1785, 0.6235], ["Sc", 0.5044, 0.5735, 0.7003], ["O", 0.8248, 0.6626, 0.6243], ["O", 0.3581, 0.5556, 0.6673], ["Ba", 0.8946, 0.6923, 0.791], ["O", 0.8219, 0.672, 0.963], ["O", 0.0064, 0.5216, 0.6241], ["Ba", 0.4772, 0.6607, 0.8318], ["O", 0.9585, 0.6854, 0.7373], ["O", 0.5173, 0.4905, 0.6221], ["O", 0.3257, 0.6507, 0.964], ["O", 0.5183, 0.0181, 0.9635], ["O", 0.2401, 0.8074, 0.9093], ["O", 0.7276, 0.8618, 0.7989], ["Sc", 0.3421, 0.3662, 0.6468], ["O", 0.1934, 0.9698, 0.8539], ["Sc", 0.9678, 0.3517, 0.8236], ["Sc", 0.2444, 0.1331, 0.8224], ["O", 0.8566, 0.4494, 0.8176], ["O", 0.8347, 0.1716, 0.8458], ["Sc", 0.1623, 0.5254, 0.6525], ["O", 0.1524, 0.8402, 0.6249], ["O", 0.162, 0.4787, 0.839], ["O", 0.6619, 0.829, 0.6215], ["O", 0.1298, 0.1407, 0.7291], ["O", 0.6526, 0.271, 0.6761], ["O", 0.1936, 0.2095, 0.8972], ["Sc", 0.3436, 0.9316, 0.8756], ["O", 0.9434, 0.2097, 0.7889], ["O", 0.7995, 0.9676, 0.9133], ["Sc", 0.6471, 0.4948, 0.944], ["O", 0.3329, 0.149, 0.9624], ["Sc", 0.1778, 0.6307, 0.9349], ["Sc", 0.8904, 0.0315, 0.8201], ["O", 0.6593, 0.7437, 0.6763], ["Sc", 0.0323, 0.5578, 0.7242], ["Sc", 0.9932, 0.1831, 0.6487], ["Sc", 0.1034, 0.1727, 0.7701], ["Sc", 0.992, 0.6733, 0.6535], ["Sc", 0.0505, 0.0145, 0.8753], ["O", 0.5579, 0.9455, 0.676], ["O", 0.4539, 0.2341, 0.8423], ["Sc", 0.3263, 0.2096, 0.7065], ["O", 0.0178, 0.4993, 0.9637], ["O", 0.9981, 0.0106, 0.6233], ["Sc", 0.1843, 0.0132, 0.6531], ["O", 0.7955, 0.8523, 0.7325], ["O", 0.8537, 0.025, 0.6732], ["Sc", 0.6723, 0.3797, 0.713], ["O", 0.6448, 0.5514, 0.7276], ["O", 0.5756, 0.3699, 0.9111], ["O", 0.8474, 0.9314, 0.8581], ["O", 0.674, 0.0147, 0.7414], ["Sc", 0.8686, 0.8657, 0.9387], ["O", 0.6605, 0.3385, 0.9646], ["O", 0.1138, 0.1808, 0.8436], ["Sc", 0.6391, 0.3227, 0.8152], ["Sc", 0.641, 0.8151, 0.7609], ["Sc", 0.7173, 0.0208, 0.8753], ["Sc", 0.1198, 0.3009, 0.709], ["Sc", 0.826, 0.8475, 0.6488], ["O", 0.1824, 0.2026, 0.671], ["Sc", 0.6938, 0.0168, 0.9421], ["O", 0.6532, 0.1137, 0.9099], ["O", 0.3358, 0.4189, 0.7234], ["O", 0.8104, 0.5576, 0.6805], ["Sc", 0.4118, 0.2869, 0.8814], ["O", 0.165, 0.3484, 0.6226], ["O", 0.3258, 0.6719, 0.622], ["Ba", 0.1571, 0.2965, 0.9438], ["O", 0.0137, 0.0075, 0.9654], ["O", 0.5081, 0.9013, 0.863], ["O", 0.3052, 0.0401, 0.6856], ["O", 0.49, 0.7327, 0.7232], ["Sc", 0.849, 0.7263, 0.7108], ["O", 0.0533, 0.0092, 0.797], ["O", 0.3739, 0.0891, 0.9044], ["Sc", 0.7776, 0.2063, 0.7627], ["O", 0.6601, 0.3078, 0.6211], ["O", 0.8251, 0.3719, 0.7349], ["Sc", 0.193, 0.3845, 0.8727]]}, "definitions": "The barrier for holes is the channel's valence edge less the insulator's, and that for electrons is the insulator's conduction edge less the channel's. By our own rule, the glass's valence edge passes over one filled level for every 20 anions, which in oxides usually puts it 0.2 to 0.7 eV under the highest, and with nitrogen can put it further. Its conduction edge passes over up to as many empty levels that are spread over fewer than ten atoms.", "run_times": ["r²SCAN and HSE06 on the channel's crystal (8 atoms): 8 s on 16 vCPUs (Intel Xeon).", "melt, quench and vibrations of the glass with PET-MAD, 6 runs (103 atoms): 1,893 to 2,039 s each on 4 vCPUs (AMD EPYC).", "r²SCAN relaxation of the glass in the DFT code, 6 runs (103 atoms): 103 to 408 s each on 16 vCPUs (AMD EPYC).", "levels of the glass in the DFT code, once with HSE06 and twice with dielectric-dependent PBE0, 6 runs (103 atoms): 281 to 485 s each on 16 vCPUs (AMD EPYC).", "melt and quench of the insulator on the channel with PET-MAD, 10 runs (278 atoms): 634 to 1,672 s each on 16 vCPUs (AMD EPYC, Intel Xeon).", "r²SCAN relaxation of the stack in the DFT code, 10 runs (374 atoms): 178 to 445 s each on 16 vCPUs (AMD EPYC, Intel Xeon)."]}